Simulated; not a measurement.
{"formula": "ZrNbSn", "space_group": "I4/mmm", "property": "Bader charges", "method": {"name": "r²SCAN, with Bader's analysis of the density", "program": "our DFT code", "known_error": "In our tests on over 100 crystals, our DFT code's and VASP's mean charges of an element differed by 0.01 e in the median, and by about 0.3 e at most, in perchlorates, where our DFT code's match a calculation with all the electrons."}, "notes": ["A Bader charge is not an oxidation state: in a salt it's usually smaller, and in an alloy it also counts how the atoms share the space.", "Our own script averages the atoms' charges, and gives any maximum of the density on a bond between two like atoms of a non-metal or metalloid to those atoms.", "Electrons between the atoms, as in an electride, count as an atom's unless the density has a maximum there.", "The values leave out spin–orbit coupling."], "values": {"mean_charges_e": {"Zr": 1.29, "Nb": 0.26, "Sn": -1.55}, "mean_basin_volumes_Å3": {"Zr": 17.0, "Nb": 18.6, "Sn": 28.2}}, "structure": {"cell": {"a": 4.051, "c": 15.545}, "sites": [["Zr", "4e", 0, 0, 0.1725], ["Nb", "4c", 0, 0.5, 0], ["Sn", "4e", 0, 0, 0.3631]], "relaxed_in": "r²SCAN", "starting_structure": "a calculated one from the Alexandria database"}, "ground_state": {"method": "r²SCAN", "program": "our DFT code", "energy_above_hull_meV_per_atom": 0, "magnetic_order": "none"}, "run_times": {"this_property": ["Our DFT code, r²SCAN single point with Bader charges (6 atoms, 800 k-points): 18 s on 4 vCPUs (AMD EPYC)."]}}